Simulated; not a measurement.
{"step": "MoO2Cl2* + SiI3* → MoO2Cl* + SiClI3*", "face": "Mo₅Si₃(110)", "about": "Part of a network of reactions for the thermal atomic layer deposition of Mo5Si3 on itself. The slab was cut from the crystal at rev-vdW-DF2's lattice (a = 9.661, c = 4.905 Å), and is 6.8 Å thick, with its lowest 39% of atoms held and Si outermost. In rev-vdW-DF2 it had the lowest surface energy of 18 endings of 3 low-index faces that aren't polar, each in its smallest cell, at chemical potentials midway between those of the film's equilibria with its two neighbouring solids. In rev-vdW-DF2's tests of this slab with Cl, CO and an adatom, a finer k-mesh than the energies' moved an energy of adsorption by up to 0.01 eV (0.7%), a wider cell (where the site was the same) by 0.010 eV (0.5%), and more held layers by 0.11 eV (5.8%), where the percentages are of those energies' mean size.", "method": "Plane-wave PAW DFT in our DFT code. rev-vdW-DF2 made the structures and vibrations, from starts that learned potentials proposed, and r²SCAN+rVV10, optB88-vdW and RPBE are single points on those structures. optB88-vdW is close kin to rev-vdW-DF2, so their agreement shows little, and RPBE has no dispersion, so it binds large fragments too weakly. A star marks what is adsorbed. Each fragment is alone in its cell on a clean face, where a film that grows is crowded and rough. Energies are electronic, with no zero-point energy unless they say so. The slab is Mo30Si24, with its lowest 21 atoms held, in a cell of 1.01 nm² by 22.5 Å, with a dipole correction. Its k-mesh is 2×2 shifted for structures and 3×3 for energies, which are extrapolated from a Gaussian smearing of 0.2 eV. Each energy had a search for lower electronic states. rev-vdW-DF2's also tested for a magnet, and the other methods have spin only where it found one. Wavenumbers are with the slab held still, so by the reduced mass the stretch of a bond to one of its atoms is too low, by up to about half where that atom is much the lighter. Reactants and products are each at their lowest found, and apart, from runs that aren't among those timed here. For a metal complex that any cycle doses, a whole silane, H2, O2, O3 and N2O, that is only among the forms in which it lands from the gas. Atoms count as bonded within 1.22 times the sum of their covalent radii plus 0.1 Å, and hollows of different stacking aren't told apart.", "search": "The learned potential PET-MAD began 36 scans and 80 guesses with the bonds half made, and refined the lowest, which it also tried at 24 other places. Another learned potential climbed from 32 copies of the lowest tops. DFT tried 1 of the lowest paths, and a lower one may exist. Moves between sites and conformers are taken to be faster than the step. One calculator jumped between all these structures, which is the likely cause of any warning on its trajectory's energy.", "known_errors": ["Against 15 barriers of small molecules on Ru, Rh, Ir and NiAl, derived from measurements (three are those of functionals that match molecular beams, one of them RPBE), the mean absolute error was 0.41 eV (46% of the mean size) in rev-vdW-DF2, 0.50 (55%) in r²SCAN+rVV10, 0.35 (39%) in optB88-vdW and 0.16 (18%) in RPBE. On average rev-vdW-DF2 put the 7 from the gas 0.56 eV (77%) too low, the 5 splittings on the surface 0.29 eV (31%) too low and the 3 recombinations 0.28 eV (22%) too high. In rev-vdW-DF2, 29 differences between them of over 0.2 eV (0.87 on average) were 58% off, and 86% had the right sign. So rev-vdW-DF2 missed our pass mark (0.2 eV and 25%, with differences under 50% off and 85% right in sign). RPBE met it. Trends between faces are barely tested. No measured case had a halogen, a precursor or a large ligand, or was on Mo or a silicide.", "In all 26 whole reactions that were checked against tabulated enthalpies (of metal halides, carbonyls and RuO₄), all four methods put the way from the gaseous precursor to the film too far uphill, by a mean 1.6 to 1.9 eV a molecule (47% to 57% of the mean size). Their spread doesn't show this error, and how it's shared among the steps is unknown.", "A random 162 steps were searched again on PET-MAD alone, about three times as hard and from another seed. In rev-vdW-DF2 its top was over 0.1 eV lower (about 14% of a typical barrier) in 24, and that much higher in 11. Only 10 of the lower ones were converged saddles that lead to the products, and those were at most 0.5 eV lower.", "As a test of the program alone, VASP made r²SCAN+rVV10 single points on the same structures for 1099 steps of smaller fragments without spin. Its barriers differed from our DFT code's by a mean 0.004 eV (0.6% of their mean size), and by at most 0.03."], "outcome": "On the lowest proposed path DFT found no saddle, and its start relaxed straight to the products. The top is no stationary point: DFT relaxed it with its reacting coordinates held where PET-MAD's path was highest, and with springs on any other bond within the adsorbate that was about to part.", "top_above_the_reactants_eV": {"rev-vdW-DF2": 0.52, "r²SCAN+rVV10": 0.73, "optB88-vdW": 0.34, "RPBE": 0.08, "range": "0.65 eV, 156% of their mean size (0.39 eV without RPBE)"}, "reaction_energy_eV": {"rev-vdW-DF2": -0.46, "r²SCAN+rVV10": -0.54, "optB88-vdW": -0.5, "RPBE": -0.74, "range": "0.28 eV, 50% of their mean size (0.08 eV without RPBE)", "signs": "agree"}, "rates": {"about": "By transition-state theory, at kT/h over the highest in free energy of the top and the two sides, with no tunnelling, diffusion or count of equivalent paths. Where two fragments meet, a constant is per site, and is to be multiplied by both coverages. The adsorbate's atoms vibrate harmonically on a rigid slab, with imaginary modes and those under 50 cm⁻¹ raised to that, which understates the entropy of what is loosely bound.", "°C": [200, 300, 400], "forward": {"rev-vdW-DF2_zero_point_change_to_the_top_eV": -0.04, "rev-vdW-DF2_prefactor_over_the_top_at_300_°C_per_s": "7.2e+13", "log10_rate_constant_per_s": {"rev-vdW-DF2": [8.6, 9.6, 10.3], "r²SCAN+rVV10": [6.4, 7.8, 8.7], "optB88-vdW": [10.6, 11.2, 11.7], "RPBE": [13.0, 13.1, 13.1], "range": [6.6, 5.3, 4.4], "range_without_RPBE": [4.2, 3.4, 3.0]}}, "backward": {"rev-vdW-DF2_zero_point_change_to_the_top_eV": -0.03, "rev-vdW-DF2_prefactor_over_the_top_at_300_°C_per_s": "5.2e+13", "log10_rate_constant_per_s": {"rev-vdW-DF2": [3.5, 5.3, 6.6], "r²SCAN+rVV10": [0.5, 2.9, 4.5], "optB88-vdW": [5.0, 6.6, 7.7], "RPBE": [4.9, 6.4, 7.4], "range": [4.5, 3.7, 3.2], "range_without_RPBE": [4.5, 3.7, 3.2]}}}, "in_rev-vdW-DF2": {"apart": {"MoO2Cl2*": "Mo to 3 Mo and 3 Si; Cl to 2 Mo (×2); O to 1 Si (×2)", "SiI3*": "I to 2 Mo (×2); Si to 1 Si", "MoO2Cl*": "Mo to 3 Mo and 3 Si; Cl to 2 Mo; O to 1 Si; O to 2 Mo", "SiClI3*": "Si to 1 Si; I to 2 Mo (×2)"}, "along_the_path": {"top": {"eV_against_the_top_on_the_structures_mesh": 0.0, "parting_Mo1–Cl2_Å": 2.62, "forming_Cl2–Si7_Å": 2.67, "bonded": "Mo to 1 Mo and 2 Si; O to 2 Mo; Si to 1 Si; I to 2 Mo (×2)"}, "after": {"eV_against_the_top_on_the_structures_mesh": -0.66, "parting_Mo1–Cl2_Å": 3.81, "forming_Cl2–Si7_Å": 2.12, "bonded": "Mo to 1 Mo and 2 Si; O to 2 Mo; Si to 1 Si; I to 2 Mo (×2)"}}, "at_the_top": {"bonds_to_the_slab_Å": {"Mo1–Si(s)": [2.5, 2.74], "Mo1–Mo(s)": [2.77], "O5–Mo(s)": [1.99, 2.18], "Si7–Si(s)": [2.57], "I8–Mo(s)": [2.8, 2.83], "I9–Mo(s)": [2.79, 2.83]}, "own_bonds_Å": {"Mo1–Cl2": 2.62, "Mo1–Cl3": 2.35, "Mo1–O4": 1.71, "Mo1–O5": 2.0, "Cl2–Si7": 2.67, "I6–Si7": 2.67, "Si7–I8": 2.82, "Si7–I9": 2.8}, "bader_charge_e": -1.3, "bader_charges_e": {"Mo1": 1.69, "Cl2": -0.57, "Cl3": -0.54, "O4": -0.78, "O5": -1.04, "I6": -0.34, "Si7": 0.7, "I8": -0.21, "I9": -0.22}, "work_function_eV": {"clean": 4.92, "with_it": 5.4}, "d_band_centre_of_the_bonded_atoms_when_clean_eV": -0.32, "largest_move_of_a_slab_atom_Å": 0.22, "wavenumbers_cm-1": "81i 26 40 52 57 60 72 86 89 93 102 111 121 123 125 132 152 197 210 215 236 241 271 351 463 511 901", "structure_Å": "Mo1 0.00 0.00 1.77; Cl2 -1.73 -1.60 2.93; Cl3 -1.10 1.62 3.07; O4 1.33 -0.89 2.37; O5 0.93 1.45 0.75; I6 -5.01 -5.01 2.89; Si7 -3.38 -3.28 1.66; I8 -5.53 -1.45 1.53; I9 -1.43 -5.28 1.52; Mo(s) 0.22 0.62 -0.92; Si(s) -0.33 -1.78 0.05; Si(s) -2.13 -0.03 0.05; Mo(s) 2.00 2.54 -0.81; Si(s) -3.53 -3.41 -0.90; Mo(s) -4.43 -0.71 -0.94; Mo(s) -6.25 -2.71 -0.90; Mo(s) -0.77 -4.11 -0.93; Mo(s) -2.63 -6.07 -0.91"}}, "run_times": ["a search for a fragment's poses with the learned potential PET-MAD (59 atoms): 683 s on 16 vCPUs (AMD EPYC).", "a search for a step's saddles with the learned potential PET-MAD (63 atoms): 4,241 s on 16 vCPUs (Intel Xeon).", "rev-vdW-DF2 search for a saddle and its ends in our DFT code, with the learned potential PET-MAD choosing the steps (63 atoms): 400 s on 16 vCPUs (Intel Xeon).", "rev-vdW-DF2 relaxation of a slab in our DFT code (54 atoms): 20 s on 16 vCPUs (AMD EPYC).", "rev-vdW-DF2 single point on a slab in our DFT code, with a search for lower electronic states, 3 runs (54 to 63 atoms): 14 to 254 s each on 16 vCPUs (AMD EPYC, Intel Xeon).", "r²SCAN+rVV10 single point on a slab in our DFT code, with a search for lower electronic states, 2 runs (54 to 63 atoms): 87 to 105 s each on 16 vCPUs (AMD EPYC, Intel Xeon).", "optB88-vdW single point on a slab in our DFT code, with a search for lower electronic states, 2 runs (54 to 63 atoms): 19 to 37 s each on 16 vCPUs (AMD EPYC).", "RPBE single point on a slab in our DFT code, with a search for lower electronic states, 2 runs (54 to 63 atoms): 16 to 56 s each on 16 vCPUs (AMD EPYC, Intel Xeon).", "searches for saddles and their ends with a learned potential, and not DFT (63 atoms): 11 s on one shared H100.", "rev-vdW-DF2 force constants of an adsorbate by finite differences in our DFT code, 2 runs (63 atoms): 246 to 487 s each on 16 vCPUs (AMD EPYC, Intel Xeon)."]}